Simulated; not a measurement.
{"material": "amorphous Al₆₂Si₃₈ oxynitride with 43% N", "nominal_atomic_percent": {"Al": 25.93, "N": 25.02, "O": 33.16, "Si": 15.89}, "how_its_cells_were_made": "The learned potential PET-MAD-S 1.6 cooled 6 melts of about 98 atoms (starting temperature 3500 to 4100 K) at 77 to 91 K/ps, with its pressure corrected to DFT's, to 45% of their starting temperature, and then to 300 K in a few ps. VASP, in r²SCAN+rVV10 without spin, then relaxed each glass's atoms and volume at 0 K. Springs kept the hot anions from pairing. So fast a quench leaves more disorder than a real glass has, and the composition may really crystallise or unmix.", "cell": "Number 3 of 6. One cell's values scatter about the glass's.", "atoms_in_the_cell": {"Al": 25, "N": 25, "O": 32, "Si": 16}, "structure": {"method": "A learned potential's quench, last relaxed in r²SCAN+rVV10 by our DFT code.", "cubic_cell_side_angstrom": 10.363, "positions_angstrom": {"Al": [[5.8, 9.11, 3.16], [6.28, 4.71, 6.55], [2.78, 2.52, 3.61], [2.24, 6.7, 9.12], [1.82, 7.07, 6.12], [9.12, 0.14, 7.81], [2.94, 9.65, 4.66], [5.55, 7.0, 8.77], [4.82, 7.66, 5.72], [6.95, 6.44, 3.95], [0.45, 5.78, 1.2], [1.1, 1.33, 5.97], [4.32, 5.05, 4.75], [1.95, 9.6, 7.89], [2.87, 7.06, 3.1], [3.34, 4.6, 1.79], [0.39, 8.95, 4.06], [7.45, 5.13, 9.47], [9.51, 0.15, 1.77], [3.42, 8.83, 9.89], [9.23, 3.56, 6.81], [10.21, 8.46, 9.96], [5.44, 10.08, 7.6], [8.68, 2.46, 0.12], [0.49, 2.0, 8.84]], "N": [[9.26, 9.29, 3.09], [2.08, 8.71, 3.14], [0.99, 0.55, 1.64], [8.58, 9.27, 0.52], [5.5, 1.23, 6.44], [1.25, 5.45, 10.03], [8.76, 6.28, 3.71], [3.93, 7.17, 9.43], [3.73, 10.25, 8.53], [5.78, 6.09, 5.3], [7.48, 3.37, 6.41], [6.83, 7.74, 2.47], [1.42, 6.12, 7.55], [9.43, 8.74, 8.28], [1.61, 8.58, 9.47], [0.06, 3.58, 8.12], [9.05, 5.84, 8.72], [0.45, 7.46, 5.06], [4.95, 1.61, 10.35], [7.21, 3.46, 10.12], [4.63, 8.89, 4.44], [3.65, 9.76, 1.09], [0.78, 0.64, 7.59], [6.74, 5.14, 2.62], [6.1, 0.21, 2.24]], "O": [[0.09, 2.73, 0.38], [7.06, 10.29, 8.48], [3.1, 0.76, 3.35], [6.09, 2.75, 2.09], [2.51, 2.9, 1.75], [7.17, 1.62, 4.26], [3.17, 6.46, 4.91], [4.59, 4.26, 0.6], [4.68, 3.87, 6.06], [1.18, 10.35, 4.87], [2.13, 1.76, 9.81], [2.61, 8.71, 6.36], [9.93, 7.38, 1.18], [7.23, 7.75, 8.8], [5.37, 8.3, 7.24], [3.71, 2.58, 8.04], [3.82, 3.99, 3.49], [1.95, 5.76, 2.26], [9.31, 4.88, 1.38], [10.09, 2.41, 5.61], [4.39, 6.42, 2.25], [8.4, 1.56, 1.74], [8.42, 6.92, 6.33], [9.94, 4.83, 5.54], [2.84, 2.04, 5.58], [6.43, 6.27, 0.14], [8.91, 3.56, 3.51], [9.22, 1.25, 9.26], [5.87, 9.24, 10.35], [1.24, 3.34, 3.83], [6.23, 5.47, 8.11], [8.27, 0.73, 6.4]], "Si": [[5.98, 6.3, 1.68], [7.11, 1.74, 5.91], [2.42, 10.09, 2.18], [6.97, 1.56, 2.69], [4.21, 2.34, 6.52], [9.54, 6.45, 5.18], [5.16, 0.13, 0.86], [7.37, 9.21, 9.65], [5.73, 3.11, 0.53], [8.65, 7.3, 7.93], [8.4, 4.9, 2.7], [10.19, 3.55, 4.46], [8.6, 8.17, 2.01], [0.37, 5.18, 8.58], [3.68, 1.45, 9.21], [1.41, 2.04, 0.95]]}}, "density": {"method": "The volume that VASP's r²SCAN+rVV10 gave after the learned potential's quench.", "known_error": "It was 4% from the measured density (root mean square) in 45 oxide glasses and dense films.", "g_per_cm3": 2.96}, "thermal_conductivity": {"method": "Calculated by the harmonic theory of Allen and Feldman, in r²SCAN+rVV10 without spin, by our plane-wave PAW DFT code. That relaxed the cell's atoms again at its volume, to 0.003 eV/Å, and found its force constants by perturbation theory, at 500 eV and Γ. They were interpolated to 4×4×4 wavevectors, with the long-ranged forces of the Born charges. A mode's diffusivity sums its couplings to the others by the heat flux, and we gave that sum's delta function a Gaussian's standard deviation of 1.6 meV, which is four spacings of the lower half of the modes. The modes have Bose–Einstein statistics, and the structure is frozen at every temperature. Anharmonicity, the long free paths of sound waves, any electrons' heat and a film's interfaces are left out.", "known_error": "It usually reads low, and it failed its check on films. For about 55 bulk oxide glasses at room temperature, it gave a median 0.8 of the measured value, and 0.65 to 1.1 for eight in ten. About a quarter of those were measured as diffusivities, which we multiplied by our own heat capacities. For 19 oxide and nitride films the median was 0.8 too, but that range was 0.5 to 1.6, and it predicted the changes between one laboratory's films no better than assuming none. In–Zn and In–Ga–Zn oxides read 0.45 to 0.75, and no oxide of Hf or Zr could be checked. Other temperatures are nearly unchecked, and the cold values can be much lower still, as Si₃N₄'s was at 100 K.", "cautions": ["Some of these results are doubtful; see the notes after them."], "at_300_k_w_per_m_k": 1.35, "along_x_y_and_z_at_300_k_w_per_m_k": [1.43, 1.3, 1.32], "by_temperature_w_per_m_k": {"100 K": 0.53, "150 K": 0.835, "200 K": 1.06, "250 K": 1.23, "300 K": 1.35, "400 K": 1.51, "500 K": 1.6, "600 K": 1.66}, "notes_on_the_results": {"cautions": ["In this cell, halving or doubling the Gaussian changes the value at 100 K by 11%."]}}, "dielectric_response": {"method": "Perturbation theory in r²SCAN+rVV10 by our DFT code, on a shifted 2×2×2 mesh, with the ions' part from the harmonic modes at Γ. One soft mode can dominate that part in a cell.", "known_error": "These weren't themselves checked against measurements. In 356 oxide cells both constants were a median 2% above those of a method in VASP, whose static constant erred by about 25% against measured oxides. That one was 1.6 to 1.8 times too high for five of nine films with much La or Zr, and only 0.4 to 0.6 of the four highest measured constants, those of Nb₂O₅, SrTa₂O₆, LaLuO₃ and a bismuth borate.", "electronic_dielectric_constant": 3.33, "static_dielectric_constant": 8.85, "mean_born_charges_e": {"Al": 2.71, "N": -2.25, "O": -1.96, "Si": 3.21}}, "run_times": ["r²SCAN+rVV10 relaxation, perturbation theory with a field and Allen–Feldman sums in our DFT code (98 atoms): 308 s on 16 vCPUs (AMD EPYC)."]}